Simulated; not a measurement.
{"formula": "Y2RhGe2", "space_group": "C2/m", "property": "Bader charges", "method": {"name": "r²SCAN, with Bader's analysis of the density", "program": "our DFT code", "known_error": "In our tests on over 100 crystals, our DFT code's and VASP's mean charges of an element differed by 0.01 e in the median, and by about 0.3 e at most, in perchlorates, where our DFT code's match a calculation with all the electrons."}, "notes": ["Sites are numbered by element in the order of the structure's list, and are given only where an element's atoms differ by 0.05 e or more.", "A Bader charge is not an oxidation state: in a salt it's usually smaller, and in an alloy it also counts how the atoms share the space.", "Our own script averages the atoms' charges, and gives any maximum of the density on a bond between two like atoms of a non-metal or metalloid to those atoms.", "Electrons between the atoms, as in an electride, count as an atom's unless the density has a maximum there."], "values": {"mean_charges_e": {"Y": 1.66, "Rh": -1.26, "Ge": -1.03}, "charges_of_unlike_sites_e": {"Ge1": -0.61, "Ge2": -1.44}, "mean_basin_volumes_Å3": {"Y": 16.0, "Rh": 23.0, "Ge": 24.0}}, "structure": {"cell": {"a": 10.497, "b": 4.288, "c": 10.301, "beta": 117.19}, "sites": [["Y", "4i", 0.0104, 0, 0.3318], ["Y", "4i", 0.1887, 0, 0.116], ["Rh", "4i", 0.2719, 0, 0.6577], ["Ge", "4i", 0.3549, 0, 0.4414], ["Ge", "4i", 0.4812, 0, 0.1163]], "relaxed_in": "r²SCAN", "starting_structure": "a calculated one from the Open Quantum Materials Database"}, "ground_state": {"method": "r²SCAN", "program": "our DFT code", "energy_above_hull_meV_per_atom": 0, "magnetic_order": "none"}, "run_times": {"this_property": ["Our DFT code, r²SCAN single point with Bader charges (10 atoms, 480 k-points): 19 s on 16 vCPUs (AMD EPYC)."]}}